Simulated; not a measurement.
{"formula": "VMoO2", "space_group": "Pc", "property": "vacancy", "of": {"defect": "O vacancy", "site": ["O", "2a", 0.162, 0.2367, 0.3845], "charge": 0}, "method": {"name": "r²SCAN+U (U = 1 eV on V and 2.7 eV on Mo) supercell, relaxed in a fixed cell", "program": "our DFT code", "known_error": ""}, "notes": ["It is in an antiferromagnetic supercell of 96 atoms that repeats every 10.5 Å.", "With a U, the energy of elemental O has a shift that is fitted to measured formation enthalpies.", "In the compound the chemical potential of O is at most its element's, and wherever it is lower, the vacancy costs less by as much.", "Only the neutral defect was calculated, though in a crystal with a gap a charged one may cost less.", "An element's sites are numbered in the order in which the structure lists them.", "The remaining notes are on the crystal's structure and ground state.", "In r²SCAN+U, our DFT code puts Mo₂O₃, of which our lists have no measured sample, 0.2 eV per Mo below a mixture of Mo and MoO₂, with the metal at its fitted energy. VASP, whose U acts on other orbitals, puts it 0.1 eV above. So the energy of a reaction in which trivalent Mo changes its valence is unsure by a few tenths of an eV per Mo, which can bear on the energy above the hull.", "The gap in r²SCAN+U may be too narrow, but a U on Mo or W can also open a gap in a crystal that is really a metal.", "r²SCAN+U can choose the wrong magnetic order, or give one to a crystal that really has none.", "With a U, an order of the d orbitals can distort a crystal far more than it really does."], "caution": "Some of these results are doubtful; see the notes after them.", "structure": {"cell": {"a": 6.547, "b": 3.053, "c": 5.258, "beta": 106.36}, "sites": [["V", "2a", 0, 0.2474, 0], ["Mo", "2a", 0.4992, 0.2992, 0.5022], ["O", "2a", 0.162, 0.2367, 0.3845], ["O", "2a", 0.837, 0.2738, 0.6134]], "relaxed_in": "r²SCAN+U (U = 1 eV on V and 2.7 eV on Mo)", "starting_structure": "a calculated one from the Alexandria database"}, "values": {"formation_energy_with_its_atom_put_in_its_element_eV": 5.38, "element_as": "O₂'s fitted energy", "change_of_net_moment_muB": null}, "ground_state": {"method": "r²SCAN+U", "program": "our DFT code", "energy_above_hull_meV_per_atom": 243, "magnetic_order": "antiferromagnetic"}, "notes_on_the_results": {"notes": ["Of the sites that DFT relaxed, the cheapest is O1.", "Relaxing moves the nearest atoms: 3 V by under 0.01 Å; 1 Mo by 0.01 Å inwards.", "It has a net moment of 0.85 μB. This cell's electrons don't divide between the spins in whole numbers, as a lone defect's would, so its moment is unsure. The crystal's gap in r²SCAN+U is 0.19 eV, and the vacancy leaves 1.0 electrons in the conduction band or near it. Electrons or holes crowd the band of so small a cell, and an estimate of that, 0.17 eV, has been taken off the energy. Even so, the vacancy's energy can lie 0.5 eV from a lone one's.", "Taken as a simple anion's, the vacancy frees two electrons. A U can hold them on single atoms, so relaxations were started with them on chosen atoms, and with none chosen. In the lowest, no single atom with a U takes up much of them. Every start ended in that state. Other placements may be lower.", "A learned potential (PET-OMat) gave DFT its first guesses, and found no other low minimum by pushing the atoms around this vacancy. Also relaxed: O2, 0.22 eV higher (its largest move is O's 0.15 Å and its highest filled level lies about 0.1 eV above the valence band).", "The remaining notes are on the crystal's structure and ground state.", "The crystal's relaxation began in space group R-3m with 4 atoms in the primitive cell, and didn't keep that symmetry.", "The lowest calculated mixture of competing phases rests on the fitted energy of Mo, with which that metal's compounds are usually off by 0.1 eV for each of its atoms, and seldom by over 0.3. Alloys and other metal-rich compounds of Mo are left out in r²SCAN+U, and one of them might lower the mixture.", "A U works against bonds between atoms of Mo or W, and favours moments in their place: in our tests with r²SCAN, it removed the pairs of MoO₂'s measured structure, and took the real La₂Mo₂O₇ from 9 to 67 meV per atom above the hull. Here such atoms have moments and lie near enough to bond, so those moments, the structure and any gap may be false, and the crystal may seem more stable than it is."]}, "run_times": {"this_property": ["The learned potential PET-OMat, relaxations of a supercell with a vacancy (95 atoms, 2 defect positions): 59 s on 16 vCPUs (AMD EPYC).", "Our DFT code, r²SCAN+U single point, 5 runs (spin-polarised): from 28 s (16 atoms, 216 k-points) to 17 min (95 atoms, 36 k-points) on 16 vCPUs (Intel Xeon), summing to 49 min.", "Our DFT code, r²SCAN+U single point (16 atoms, 72 k-points, spin-polarised): 53 s on 4 vCPUs (Intel Xeon).", "Our DFT code, r²SCAN+U relaxation in a fixed cell, 7 runs (12 k-points, spin-polarised): from 3.5 min (96 atoms, 5 steps) to 19 min (95 atoms, 12 steps) on 16 vCPUs (Intel Xeon), summing to 86 min.", "Together these used 37 vCPU-hours.", "Its runs, timed or not, include those on the perfect crystal, but not any shared ones behind its element's energy."]}}